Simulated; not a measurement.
{"formula": "Co3GeSi2", "space_group": "P6/mmm", "property": "orbital make-up of the electronic states", "method": {"name": "r²SCAN, with Löwdin's projections of the states", "program": "our DFT code", "known_error": "In our tests on 61 crystals, our DFT code and VASP agreed within 0.05 eV on a centre and 1 point on a share nine times in ten, but another choice of orbitals often changes a share by 10 to 60% of itself, and typically moves a centre by 0.1 eV, or by 0.3 for an early metal's d and 0.7 for a metal's p."}, "notes": ["Our DFT code projects the states on free atoms' orbitals, made orthogonal by Löwdin's method, and our own script averages over energy, so counts and shares are approximate.", "A shell's centre is the mean energy of the middle 80% of its filled states, over all its element's atoms, and its marks are the means around their 10% and 90% points. Its count includes its share of the bonds, so a formally empty shell has one too.", "Energies are from the Fermi level, and states are counted down to −12 eV, or −17 for Ge 4s, Ge 4p and Si 3p. A shell may have gaps between its marks, so its centre is a mean and needn't be a level. Weight in a distant band can pull a mark far out, and the centre too.", "Densities of states are of both spins, and are converged to about 5%, except beside narrow peaks and in dips. Those at the Fermi level are averaged over about 0.1 eV, so beside a steep edge they take in its tail.", "The rest of the states lies in shells that aren't named, such as most elements' outer s, or in no orbital, as between the atoms. Most metals' empty p shells aren't projected on, so their neighbours' counts and shares take in part of that weight.", "The remaining notes are on the crystal's structure and ground state.", "r²SCAN puts the magnetic metals Cr, Fe and Co too low in energy beside many of their compounds, so one that has been made can seem unstable, most of all where that element is among its competing phases."], "structure": {"cell": {"a": 4.863, "c": 3.689}, "sites": [["Co", "3f", 0.5, 0, 0], ["Ge", "1a", 0, 0, 0], ["Si", "2d", "1/3", "2/3", 0.5]], "relaxed_in": "r²SCAN", "starting_structure": "a calculated one from the Alexandria database"}, "values": {"filled_shells": {"Co 3d": {"electrons_per_atom": 8.0, "centre_eV": -2.15, "lower_mark_eV": -4.6, "upper_mark_eV": -0.6}, "Ge 4s": {"electrons_per_atom": 1.5, "centre_eV": -9.2, "lower_mark_eV": -11.4, "upper_mark_eV": -5.0}, "Ge 4p": {"electrons_per_atom": 2.6, "centre_eV": -4.08, "lower_mark_eV": -7.8, "upper_mark_eV": -2.2}, "Si 3p": {"electrons_per_atom": 2.8, "centre_eV": -4.5, "lower_mark_eV": -8.6, "upper_mark_eV": -1.7}}, "states_at_the_fermi_level_per_eV_per_atom": 0.29, "mean_states_per_eV_per_atom_in_ranges_from_the_fermi_level": {"−1.5 to 0 eV": 1.12, "−0.3 to 0 eV": 0.32, "0 to 0.3 eV": 0.29, "0 to 1.5 eV": 0.5}, "shares_at_the_fermi_level_percent": {"Co 3d": 63, "Si 3p": 20, "Ge 4p": 10, "the rest": 7}, "states_at_the_fermi_level_per_eV_per_atom_of_its_element": {"Co 3d": 0.36, "Ge 4s": 0.008, "Ge 4p": 0.18, "Si 3p": 0.17}}, "ground_state": {"method": "r²SCAN", "program": "our DFT code", "energy_above_hull_meV_per_atom": 99, "magnetic_order": "none"}, "notes_on_the_results": {"notes": ["Within 1.5 eV of the Fermi level the density of states, per eV and atom and averaged over about 0.1 eV, is highest (2.36) at −0.85 eV. It stays above half of that from −1.08 to −0.48 eV. Within 1.5 eV of the Fermi level it is lowest (0.29) at the Fermi level."]}, "run_times": {"this_property": ["Our DFT code, r²SCAN single point with density of states (6 atoms, 810 k-points, 4,608-point k-mesh for the density of states): 22 s on 4 vCPUs (AMD EPYC)."]}}